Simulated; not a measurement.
{"film": "amorphous InGaZnO₄ of low density (5.53 g/cm³)", "defect": "one added H", "method": "Plane-wave PAW DFT in VASP 6.6.1, with the potentials In_d, Ga_d_GW, Zn, O and H, at 450 eV, in a periodic amorphous cell of about 72 metal atoms, made self-consistent at the one k-point (¼, ¼, ¼). Each run begins with a rough one in PBEsol, which in a charged cell gives a BRMIX warning, as it starts from neutral atoms. Every run is a single point at a structure that r²SCAN relaxed in our DFT code, in a cell that a learned potential had quenched. A defect's structure is a minimum from a search about one site. It needn't be the lowest there, nor its charge the stable one. The cell has one defect for about 100 O, and a uniform background cancels any charge. Its O are matched to the perfect film's by the least movement, which also names any vacant site, and a distance from the defect is from the nearest of that site and its H. The O K edge is the absorption of X-rays by one O's 1s electron, in the dipole approximation, as the mean of three polarisations. The cell is made self-consistent, without spin, with a whole 1s electron or half of one taken from that O and from the cell, in the meta-GGA r²SCAN or LAK. With that density held, the empty levels are found at four special k-points. A line's energy is its level, plus the cost in total energy of the whole hole in the same functional, plus one constant for each method, which puts crystalline ZnO's highest peak at 537.6 eV, the median of seven published spectra, which span 1.1 eV. Lines are Gaussians, 1 eV wide at half height, and there are no vibrations or excitations of a second electron. Everything is for 528 to 548 eV. The edge is where the cross-section first reaches 0.25 Mb, the mean energy is weighted by it, and a peak is a maximum that stands out by 3% of the highest. An initial-state shift is the depth of r²SCAN's 1s level with no hole, less the mean in the perfect cell. For that, the levels of the half of the atoms that lie furthest from the defect are aligned with the perfect cell's. The O is the hydroxyl's, or at a vacancy the one within 4 Å whose level the vacancy changes most, up or down. It's compared with the O at the same site of the perfect film. A film's spectrum would be the mean over all its O. The initial-state shifts aren't corrected for the charged defect's periodic images or background. In, Ga and Zn count as bonded to O within 2.65, 2.35 and 2.5 Å, and to H within 2.45, 2.2 and 2.25, and H to O within 1.3.", "film's_making": "The film is modelled by 8 cubic, periodic and stoichiometric cells of 168 atoms, with no surface and no hydrogen of their own. A learned potential cooled each from a melt, at 10 K/ps from 1,900 to 700 K, in a swollen box that it then released, which left it less dense, with wider voids. r²SCAN relaxed the cells to zero pressure, though a cube keeps a shear stress of about 1 GPa, and aged them: it put a vacancy (neutral, and +2) or a proton at each O, or a hydride beside each metal atom, relaxed, undid that and relaxed again, and kept any form that was over 0.04 eV lower with no O–O or metal–metal bond. A wider search can still find lower ones. A sputtered or ALD film isn't made so, and its structure may differ.", "known_errors": "At three sites in r²SCAN with a whole hole, a 3×3×3 mesh in place of the four k-points changed the cross-section by 1% on average, and moved the edge and peaks by at most 0.1 eV, though a faint peak can come or go. No larger cell was tried, and no second code has repeated a spectrum.", "lab_check": "Six measured peaks of crystalline β-Ga₂O₃, In₂O₃ and Mg(OH)₂ were compared with our nearest ones. On the scale that we had fixed beforehand, from the highest peaks of ZnO and MgO, r²SCAN's with a whole hole were 1.0 eV off on average, or 30% of the peaks' spacing, which misses our bar of 15%. That matched different peaks of MgO, so after seeing the spectra we set the scale here on ZnO alone. On it the miss is 0.5 eV (15%) with a whole hole in either functional, which is no fresh test. Half a hole does as well on the oxides, but gives no separate first peak in the hydroxide. The heights weren't checked, and we found no measured spectrum of a film like these or of a defect.", "series": "O K edges: added H atoms in amorphous InGaZnO₄ of low density (5.53 g/cm³)", "cell": {"name": "cell 1, site 110", "atoms_with_no_defect": "In24 Ga24 Zn24 O96", "side_Å": 13.11, "film's_density_g/cm³": 5.53}, "charge": "+1", "hydrogen_is": "a hydroxyl", "atoms_within_4_Å_of_the_defect_or_described_below,_by_their_numbers_in_this_cell,_xyz_in_Å": "H 168: 0.00 0.00 0.00; O 89: -0.72 0.49 -0.43; Zn 49: -1.17 -0.89 -1.75; O 110: 1.50 -1.73 -0.09; Ga 30: -0.43 2.37 -0.20; O 144: -1.21 -2.29 -0.19; O 153: 0.89 2.32 1.05; O 121: -1.20 0.16 2.42; Zn 48: -1.46 -1.72 1.66; Zn 64: -2.58 0.82 1.04; O 130: 0.52 -0.93 -2.76; Zn 71: 0.57 0.78 2.90; Ga 46: 1.84 -1.81 -1.87; O 107: 2.44 0.17 2.20; Zn 53: 0.38 -3.35 0.17; Ga 42: 2.70 1.73 1.26; O 114: -2.10 2.68 0.51; Zn 70: 2.76 -1.64 1.32; O 154: -0.44 3.08 -1.85; O 75: 3.65 1.55 -0.28", "O": "atom 89", "is": "a hydroxyl's O", "neighbours_(and_how_many_O_each_metal_has)": "Ga at 1.92 Å (4 O), Zn at 1.96 Å (4 O), Zn at 2.39 Å (5 O); H at 0.974 Å", "from_the_defect_Å": 0.97, "in_the_perfect_film": "Ga at 1.84 Å (4 O), Zn at 1.89 Å (4 O), Zn at 1.96 Å (4 O)", "moved_from_there_Å": 0.53, "initial-state_shift_in_r²SCAN_eV": 1.12, "of_which_the_change_from_the_perfect_film_eV": 1.48, "absorption_in_the_perfect_film": {"cross-section_in_Mb_at_every_0.5_eV_from_528_eV": {"r²SCAN, whole hole": "0.00 0.00 0.00 0.00 0.00 0.01 0.03 0.08 0.16 0.30 0.54 0.86 1.18 1.14 0.89 0.71 0.66 0.67 0.71 0.75 0.73 0.74 0.71 0.68 0.63 0.59 0.54 0.52 0.52 0.46 0.37 0.34 0.33 0.36 0.39 0.38 0.40 0.41 0.42 0.43 0.41", "r²SCAN, half a hole": "0.00 0.00 0.00 0.00 0.01 0.03 0.06 0.10 0.17 0.27 0.41 0.70 1.05 1.16 1.01 0.88 0.80 0.72 0.76 0.82 0.86 0.90 0.90 0.83 0.78 0.75 0.72 0.73 0.65 0.54 0.48 0.43 0.44 0.47 0.46 0.45 0.46 0.48 0.49 0.48 0.46", "LAK, whole hole": "0.00 0.00 0.00 0.00 0.00 0.01 0.04 0.10 0.19 0.36 0.62 0.94 1.16 1.04 0.81 0.67 0.62 0.62 0.69 0.73 0.73 0.72 0.67 0.64 0.59 0.55 0.51 0.50 0.50 0.43 0.36 0.34 0.33 0.37 0.38 0.37 0.38 0.40 0.42 0.43 0.41"}, "peaks_in_eV_(and_Mb)": {"r²SCAN, whole hole": "534.2 (1.21), 537.4 (0.75)", "r²SCAN, half a hole": "534.4 (1.16), 538.8 (0.90)", "LAK, whole hole": "534.0 (1.16), 537.4 (0.73)"}, "edge_eV": {"r²SCAN, whole hole": 532.35, "r²SCAN, half a hole": 532.39, "LAK, whole hole": 532.21}, "mean_energy_eV": {"r²SCAN, whole hole": 538.86, "r²SCAN, half a hole": 539.19, "LAK, whole hole": 538.8}}, "absorption_with_the_defect": {"cross-section_in_Mb_at_every_0.5_eV_from_528_eV": {"r²SCAN, whole hole": "0.00 0.00 0.00 0.00 0.00 0.00 0.00 0.00 0.00 0.01 0.04 0.10 0.20 0.40 0.76 1.20 1.68 1.71 1.12 0.71 0.64 0.71 0.90 1.06 0.98 0.83 0.78 0.71 0.61 0.57 0.56 0.54 0.50 0.44 0.36 0.31 0.29 0.29 0.31 0.30 0.29", "r²SCAN, half a hole": "0.00 0.00 0.00 0.00 0.00 0.00 0.00 0.00 0.00 0.02 0.04 0.08 0.14 0.24 0.39 0.63 0.94 1.15 1.19 1.09 0.87 0.70 0.84 1.15 1.32 1.29 1.15 0.97 0.88 0.83 0.79 0.77 0.69 0.56 0.46 0.40 0.40 0.40 0.37 0.35 0.37", "LAK, whole hole": "0.00 0.00 0.00 0.00 0.00 0.00 0.00 0.00 0.00 0.01 0.05 0.12 0.24 0.48 0.85 1.27 1.68 1.58 1.01 0.66 0.59 0.62 0.80 1.01 0.97 0.83 0.78 0.71 0.60 0.54 0.54 0.53 0.50 0.44 0.36 0.31 0.28 0.28 0.31 0.29 0.28"}, "peaks_in_eV_(and_Mb)": {"r²SCAN, whole hole": "536.2 (1.79), 539.5 (1.06)", "r²SCAN, half a hole": "536.8 (1.19), 540.1 (1.33)", "LAK, whole hole": "536.2 (1.73), 539.6 (1.03)"}, "edge_eV": {"r²SCAN, whole hole": 534.16, "r²SCAN, half a hole": 534.52, "LAK, whole hole": 534.02}, "mean_energy_eV": {"r²SCAN, whole hole": 539.5, "r²SCAN, half a hole": 540.35, "LAK, whole hole": 539.44}}, "change_from_the_perfect_film_eV": {"edge": {"r²SCAN, whole hole": 1.81, "r²SCAN, half a hole": 2.13, "LAK, whole hole": 1.8}, "mean energy": {"r²SCAN, whole hole": 0.64, "r²SCAN, half a hole": 1.16, "LAK, whole hole": 0.64}}, "run_times": ["r²SCAN ground state, with core levels and field gradients, in VASP, 2 runs (168 to 169 atoms): 727 to 1,008 s each on 16 vCPUs (AMD EPYC).", "r²SCAN single point with a core hole, and its absorption at that density, in VASP, 2 runs (168 to 169 atoms): 2,017 to 2,040 s each on 16 vCPUs (AMD EPYC, Intel Xeon).", "r²SCAN single point with half a core hole, and its absorption at that density, in VASP, 2 runs (168 to 169 atoms): 1,898 to 2,017 s each on 16 vCPUs (Intel Xeon).", "LAK single point with a core hole, and its absorption at that density, in VASP, 2 runs (168 to 169 atoms): 2,676 to 3,298 s each on 16 vCPUs (Intel Xeon).", "LAK ground state, with core levels and field gradients, in VASP, 2 runs (168 to 169 atoms): 757 to 863 s each on 16 vCPUs (AMD EPYC, Intel Xeon)."]}